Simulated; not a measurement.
{"formula": "Mg2ZnSb2", "space_group": "P3m1", "property": "infrared spectrum", "method": {"name": "r²SCAN, from the harmonic vibrations at Γ and the Born charges", "program": "dft", "known_error": "In our tests of r²SCAN on 200 measured infrared and Raman lines of 41 crystals, half of the frequencies were within 1.6% and nine in ten within 7%, soft ones worst, but no intensity was compared with a measurement."}, "notes": ["By symmetry, the optical modes are 4A1 + 4E, seen in both Raman and infrared spectra.", "Only a few kinds of bond are examined in naming a mode's motion, so it may also stretch others.", "The lines are at their harmonic, transverse frequencies. Stability away from Γ wasn't calculated. Intensities are areas, averaged over directions and for a mole of the formula as it's written. A relative one has the largest as 100. Brackets give the direction of the field that is absorbed. Only the main shares of the kinetic energy are given.", "The remaining notes are on the crystal's structure and ground state.", "With spin–orbit coupling a gap in r²SCAN is usually too narrow, so it needn't be nearer the real one than the gap without."], "caution": "Some of these results are doubtful; see the notes after them.", "values": {"infrared_active_lines": 8, "strongest_line_cm-1": null}, "structure": {"cell": {"a": 4.437, "c": 7.246}, "sites": [["Mg", "1a", 0, 0, 0], ["Mg", "1b", "1/3", "2/3", 0.3668], ["Zn", "1c", "2/3", "1/3", 0.7526], ["Sb", "1a", 0, 0, 0.6124], ["Sb", "1c", "2/3", "1/3", 0.1493]], "relaxed_in": "r²SCAN", "starting_structure": "a calculated one from the Materials Project"}, "ground_state": {"method": "r²SCAN", "program": "dft", "energy_above_hull_meV_per_atom": 19, "magnetic_order": "none"}, "notes_on_the_results": {"notes": ["In r²SCAN the gap is only 0.17 eV, under the 0.3 eV that we ask of an infrared spectrum. So the spectrum's numbers are only as calculated, and none but the number of lines counts as a value.", "The Born charges, as means over directions and each element's atoms, are 2.50 for Mg, 2.11 for Zn and −3.55 for Sb. A line's dipole needn't follow from the mean Born charges, since their principal values run from 1.53 to 3.63 for Mg.", "Spin–orbit coupling closes the gap in r²SCAN, so these values, which leave it out, may be far off.", "The remaining notes are on the crystal's structure and ground state.", "Learned potentials relaxed some other structures of this formula and put them higher, and DFT didn't calculate them, so one may still be lower.", "In r²SCAN, a gap as narrow as this crystal's is often half the real one, or less."]}, "run_times": {"this_property": ["r²SCAN DFPT Γ-point phonons, permittivity and Born charges with their ground state (5 atoms, 240 k-points, 735-point k-mesh for the density and further k-points of its own for the field's response): 59 s on 16 vCPUs (AMD EPYC)."]}}